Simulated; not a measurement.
{"formula": "Na2FeSnO4", "space_group": "P2/m", "property": "magnetic ground state among collinear orders", "method": {"name": "r²SCAN+U (U = 2.5 eV on Fe)", "program": "dft", "known_error": "On oxides and halides with a U in our tests, it told rightly whether a magnet has a net moment or is an antiferromagnet in 158 of 184, missed measured ordered moments by 0.3 μB on average, and gave an order to 10 of 11 that really have none. Its competing phases and elements may have used any of our builds. Put on one zero, their energies agreed within 0.13 meV per atom in nine of ten, but about one magnetic run in fifty ended in another state."}, "notes": ["The moments are spins alone, and a site's is that within a sphere whose radius is about 0.4 of its atom's shortest bond.", "A label such as O1 counts that element's sites, in the structure's order.", "The values with spin–orbit coupling rest on a further run, with no atom moved and the spins started along c. All the others leave it out.", "In our tests on oxides, the gap in r²SCAN with a U missed measured ones by 0.5 eV on average, and was about as often too wide as too narrow."], "caution": "Some of these results are doubtful; see the notes after them.", "structure": {"cell": {"a": 5.521, "b": 3.152, "c": 5.683, "beta": 109.61}, "sites": [["Na", "1a", 0, 0, 0], ["Na", "1e", 0.5, 0.5, 0], ["Fe", "1f", 0, 0.5, 0.5], ["Sn", "1g", 0.5, 0, 0.5], ["O", "2m", 0.2479, 0, 0.6967], ["O", "2n", 0.2773, 0.5, 0.2834]], "relaxed_in": "r²SCAN+U (U = 2.5 eV on Fe)", "starting_structure": "a calculated one from the Alexandria database"}, "values": {"magnetic_order": "antiferromagnetic", "kind_of_order_is_decided_in_this_method": true, "net_moment_μB_per_formula_unit": 0.0, "site_moments_μB": {"Fe": [3.49, -3.49], "O1": [0.08, -0.08]}, "with_spin_orbit": {"sizes_of_spin_moments_μB": {"Fe": 3.49}}, "without_it_on_the_same_k_points": {"sizes_of_spin_moments_μB": {"Fe": 3.49}}, "list_of_orders": [{"order": "the ground state's order (spins opposed in none of the Fe–Fe pairs at 3.15 Å, all at 5.52 Å and none at 5.68 Å)", "energy_meV_per_magnetic_atom": -3.0}, {"order": "spins opposed in none of the Fe–Fe pairs at 3.15 Å, all at 5.52 Å and all at 5.68 Å", "energy_meV_per_magnetic_atom": -2.9}, {"order": "spins opposed in none of the Fe–Fe pairs at 3.15 Å, none at 5.52 Å and all at 5.68 Å", "energy_meV_per_magnetic_atom": -0.3}, {"order": "parallel spins", "energy_meV_per_magnetic_atom": 0}, {"order": "spins opposed in all of the Fe–Fe pairs at 3.15 Å, none at 5.52 Å and none at 5.68 Å", "energy_meV_per_magnetic_atom": 4.6}]}, "ground_state": {"method": "r²SCAN+U", "program": "dft", "energy_above_hull_meV_per_atom": 9}, "notes_on_the_results": {"notes": ["By their coarse meshes of k-points, the list's energies can be several meV off.", "The lowest calculated mixture of competing phases rests on the fitted energy of Fe, with which that metal's compounds are usually off by 0.1 eV for each of its atoms, and seldom by over 0.3. Alloys and other metal-rich compounds of Fe are left out in r²SCAN+U, and one of them might lower the mixture.", "Spins are parallel out to 3.15 Å, and opposed in all of the Fe–Fe pairs at 5.52 Å and in none at 5.68 Å. The spins form alternating (100) layers, 5.2 Å apart.", "This is the lowest state found from ten collinear starts. The list's distances and energies, per Fe, are from rougher runs with fewer k-points, on the structure relaxed from parallel spins. With the full k-points, and relaxed only where that promised a gain, this state lies 3.0 meV per Fe below parallel spins. Relaxing this order promised next to no gain, so its structure is the one to which the parallel start relaxed. The list leaves out further states, from +0.9 up.", "The electrons with a U may settle in several states, and this is the lowest that a search found in this cell."]}}